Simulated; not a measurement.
{"formula": "Sr2Pd3P3", "space_group": "Immm", "property": "surface energy and work function", "of": {"face": "(1 1 6)", "termination": "2 P, with Pd at 0.27 Å beneath it as cut"}, "method": {"name": "r²SCAN on a slab", "program": "dft", "known_error": "In our r²SCAN tests, work functions were 0.2 eV too low on average and up to 0.7 (37 faces of 16 crystals), and five elements' mean surface energies within 21% of measurement; compounds' are untested."}, "notes": ["The surface stress is rough: in our test on one face of a metal, it went from 0.8 to 1.9 N/m with the mesh and the thickness.", "The slab is bare and stoichiometric. A learned potential (PET-OMat) chose its cut and starting positions, from which r²SCAN relaxed it. A reconstruction may have been missed, and no other thickness was tried.", "The remaining notes are on the crystal's structure and ground state.", "A measured crystal that otherwise matches it is reported with a distortion to a lower symmetry, which the calculated one lacks."], "structure": {"cell": {"a": 4.201, "b": 4.242, "c": 34.35}, "sites": [["Sr", "4i", 0, 0, 0.1775], ["Sr", "4j", 0.5, 0, 0.0727], ["Pd", "2a", 0, 0, 0], ["Pd", "2c", 0.5, 0.5, 0], ["Pd", "4j", 0.5, 0, 0.2508], ["Pd", "4j", 0.5, 0, 0.3899], ["P", "4i", 0, 0, 0.2887], ["P", "4i", 0, 0, 0.3544], ["P", "4j", 0.5, 0, 0.46]], "relaxed_in": "r²SCAN", "starting_structure": "a calculated one from the Materials Project", "slab": {"atoms": 64, "thickness_A": 10.6, "surface_cell": {"a": 5.97, "b": 19.37, "gamma": 90.3}}}, "values": {"surface_energy_J_per_m2": 0.79, "work_function_eV": 3.54, "tensile_surface_stress_averaged_over_directions_N_per_m": 0.6, "outer_atoms_move_out_from_slab_middle_A": {"P": {"least": -0.3, "greatest": 0.05}}}, "ground_state": {"method": "r²SCAN", "program": "dft", "energy_above_hull_meV_per_atom": 0, "magnetic_order": "none"}, "notes_on_the_results": {"notes": ["The cut breaks 12.1 Sr–P (3.18 to 3.28 Å), 10.4 Sr–Pd (3.14 to 3.28 Å), 8.6 Pd–P (2.43 to 2.53 Å) and 3.5 Pd–Pd (2.99 Å) bonds per nm², besides 0.9 P–P (2.75 Å) contacts, for the two new faces together."]}, "run_times": {"this_property": ["The learned potential PET-OMat, first guess at the structure, which DFT may not use (16 atoms): 10 s on 4 vCPUs (AMD EPYC).", "The learned potential PET-OMat, screening and relaxations of candidate slabs, 3 runs (at most 112 atoms): from 39 s (1 face) to 4.3 min (15 faces) on 16 vCPUs (AMD EPYC), summing to 5.8 min.", "r²SCAN relaxation in a fixed cell, 3 runs (cell with vacuum): from 2.2 min (64 atoms, 14 k-points, 8 steps) to 4.3 min (80 atoms, 18 k-points, 7 steps) on 16 vCPUs (AMD EPYC), summing to 10 min.", "r²SCAN single point, 6 runs: from 67 s (16 atoms, 806 k-points) to 2.7 min (80 atoms, 26 k-points, cell with vacuum) on 16 vCPUs (AMD EPYC), summing to 12 min.", "Together these used 7.5 vCPU-hours.", "These runs were for 3 cuts of its faces together."]}}